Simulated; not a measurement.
{"formula": "SrAuSn", "space_group": "Pnma", "property": "optical response and colour of a metal", "method": {"name": "r²SCAN", "program": "dft", "known_error": "In our tests on 21 metals, its reflectance near 633 nm missed the measured one by 4 percentage points in the median, but by 19 to 28 in copper, TiN and AuAl₂, and in an earlier test by 38 in VN."}, "notes": ["The spectrum is that of independent particles, without local fields or spin–orbit coupling. The free electrons' damping isn't calculated, but taken as 0.1 eV. The transitions between bands are smeared by 0.1 eV, and their lifetimes, which would smooth peaks and dips, are left out.", "A reflectance is a flat surface's at normal incidence, and the colour is that of its mirror reflection in daylight. They and ε are means over polarisations. The film is free-standing and has that mean ε, and the sunlight is AM1.5G. The sphere is far smaller than the wavelength, and a value for a range is a mean over photon energy. The dip is the lowest clear local minimum from 390 to 750 nm, and its place is only rough.", "r²SCAN puts the filled d bands of Au too high, so any transitions from them begin too low, in a true metal by some tenths of an eV.", "The lowest plasmon is taken as the first energy at which ε₁ rises through zero with an ε₂ under 2, or under 5 if that zero is sharp. The strongest peak of energy loss can lie far higher. Over 8 eV ε₁ often grazes zero, so the plasmon can be many eV wide, and another zero could have counted. Its energy hasn't been tested against measurement."], "values": {"unscreened_plasma_energy_of_free_electrons_eV": 2.41, "least_unscreened_plasma_energy_over_polarisations_eV": 1.34, "polarisation_of_plasmon_and_onset": "along b", "lowest_plasmon_eV": 11.65, "interband_onset_eV": null, "reflectance_percent": {"450 nm": 50, "550 nm": 51, "633 nm": 47, "650 nm": 46}, "permittivity_at_633_nm": {"ε1": 7.8, "ε2": 18}, "dip_in_reflectance": {"wavelength_nm": 720, "reflectance_percent": 43}, "interband_ε2": {"0.5 eV": 17, "0.75 eV": 24, "1 eV": 25, "1.25 eV": 22, "1.5 eV": 16, "2 eV": 18, "3 eV": 12, "5 eV": 5.1}, "colour_CIELAB": {"L*": 76, "a*": -4, "b*": -1, "C*": 4}, "sunlight_absorbed_by_an_opaque_piece_percent": 50, "daylight_through_a_10_nm_film_percent": 23, "width_of_hyperbolic_range_eV": 0.0, "absorption_of_a_small_sphere_in_water_um2_per_um3": {"400 to 700 nm": 15, "700 to 1350 nm": 6.2}, "mean_interband_ε2_from_800_to_2500_nm": 22}, "structure": {"cell": {"a": 23.676, "b": 4.844, "c": 8.315}, "sites": [["Sr", "4c", 0.0024, 0.25, 0.2139], ["Sr", "4c", 0.1661, 0.25, 0.2927], ["Sr", "4c", 0.3333, 0.25, 0.2082], ["Au", "4c", 0.0927, 0.25, 0.9146], ["Au", "4c", 0.2401, 0.25, 0.9138], ["Au", "4c", 0.4327, 0.25, 0.9158], ["Sn", "4c", 0.0665, 0.25, 0.5887], ["Sn", "4c", 0.269, 0.25, 0.5829], ["Sn", "4c", 0.3982, 0.25, 0.5842]], "relaxed_in": "r²SCAN", "starting_structure": "a measured one from the Crystallography Open Database"}, "ground_state": {"method": "r²SCAN", "program": "dft", "energy_above_hull_meV_per_atom": 0, "magnetic_order": "none"}, "notes_on_the_results": {"notes": ["The free electrons' plasma energy is 2.41 eV (1.3 along a, 3.0 along b and 2.5 along c). The plasmon is given for light polarised along b, where the crystal conducts best. That polarisation's ε₁ first rises through zero at 0.65 eV, but with an ε₂ of 22 that is too damped to count as a plasmon. The lowest zero that is sharp, or has little loss, is the plasmon at 11.65 eV.", "Up to 8 eV, the mean ε₂ of the transitions between bands has local peaks of 25 at 1.0 eV and 20 at 2.3 eV. For light polarised along b, the ε₂ of the transitions between bands is already over 1 at 0.3 eV, the lowest energy that is looked at, so no onset is given. A clear window, in which it stays under 1 just above the plasmon, is looked for only where the plasmon lies under 5 eV.", "At 633 nm, depending on the polarisation, it reflects 50% along a, 48% along b and 42% along c, a contrast of 7 points by the unrounded values.", "The absorption of a small sphere of it in water has no strong, clear peak between 0.5 and 5 eV, but rises to 95 μm² per μm³ by 5 eV. The sphere's plasmon needs ε₁ near −3.5 and a small ε₂.", "From 3.20 eV to 3.81 eV, ε₁ is negative for one polarisation and positive for another, and that is the widest of several such stretches. But to count as hyperbolic it has to be larger in size than ε₂ in both, and no such range is 0.05 eV wide. Within that stretch it comes nearest at 3.36 eV, where ε is −0.73 + 7.8i along a, 0.60 + 11i along b and −2.2 + 13i along c."]}, "run_times": {"this_property": ["r²SCAN single point with independent-particle optics (36 atoms, 60 k-points, 15-point k-mesh for the optics, 580 bands, k·p interpolation between the k-points): 5.1 min on 16 vCPUs (AMD EPYC)."]}}